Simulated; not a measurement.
{"formula": "Zn3P2", "space_group": "P4_2/nmc", "property": "sound speeds, the Debye temperature, and rough estimates of the thermal conductivity", "method": {"name": "Christoffel's equation for sound, starting from the crystal as relaxed in PBEsol", "program": "dft", "in_general": "The elastic constants, from strained cells in the ground state's own method, give the speeds and the Debye temperature. Cahill's model gives the conductivity of a glass, and Slack's formula a rough one for the crystal, with no scattering calculated and the anharmonicity guessed from Poisson's ratio. In our test on 51 measured crystals, with r²SCAN's elastic constants, Slack's was typically off by a factor of 2.6, either way. The ground state's own program gives the stresses. Our own scripts fit the elastic constants to them, and apply the published formulas."}, "caution": "Some of these results are doubtful; see the notes after them.", "structure": {"origin_choice": 2, "cell": {"a": 7.975, "c": 11.246}, "sites": [["Zn", "8g", 0.25, 0.0294, 0.1346], ["Zn", "8g", 0.25, 0.5024, 0.394], ["Zn", "8g", 0.25, 0.5293, 0.8602], ["P", "4c", 0.75, 0.25, 0.0014], ["P", "4d", 0.25, 0.25, 0.4957], ["P", "8f", 0.0022, 0.9978, 0.25]], "relaxed_in": "PBEsol", "starting_structure": "a measured one from the Crystallography Open Database"}, "values": {"longitudinal_sound_speed_of_a_polycrystal_in_km/s": null, "shear_sound_speed_of_a_polycrystal_in_km/s": null, "Debye_mean_of_the_sound_speeds_in_km/s": null, "highest_sound_speed_in_any_direction_in_km/s": null, "lowest_sound_speed_in_any_direction_in_km/s": null, "acoustic_impedance_of_a_polycrystal_in_MRayl": null, "Debye_temperature_from_the_elastic_constants_in_K": null, "least_lattice_thermal_conductivity_at_300_K_by_Cahill's_model_in_W/(m_K)": null, "lattice_thermal_conductivity_at_300_K_by_Slack's_formula_in_W/(m_K)": null}, "notes_on_the_results": {"notes": ["Sound, from the elastic constants by the DFT code's PBEsol: there are no speeds to give.", "Stiffness: a strain of about 1% moves atoms by up to 0.18 Å, too far for the stresses to be taken as linear in it, so there are no reliable elastic constants. The crystal is very soft along that motion, or unstable. Atoms of the site P1 move furthest, one of them roughly along a, under the strain ε₂ = −1%, ε₅ = +1.5% (x along a and y in the plane of a and b).", "A linear fit to the stresses all the same gives, in GPa, C₁₁ = 137, C₁₂ = 34.0, C₁₃ = 56.1, C₃₃ = 112, C₄₄ = 33.6, C₆₆ = 27.8 (atoms relaxed under strains of about 1%, x along a and y in the plane of a and b). Hill's mean of those gives a bulk modulus of 75.4 GPa and a shear modulus of 34.1 GPa. These numbers may be far off, and don't count as results."]}, "run_times": {"this_calculation": ["PBEsol relaxation in a fixed cell for the elastic constants, 4 runs (40 atoms, 486 k-points): from 5.5 min (5 steps) to 18 min (11 steps) on 16 vCPUs, summing to 44 min."]}}